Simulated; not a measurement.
{"formula": "C18H17BrN2O2", "space_group": "P2_1", "property": "relaxed structure and formation energy", "method": {"name": "r²SCAN+rVV10", "program": "dft", "known_error": "On molecular and organic crystals with hydrogen in our tests, none with a Hubbard U, it put 14 formation energies 0.1 eV per atom below their measured enthalpies, and made volumes 5% too small, on average. Its competing phases and elements may have used any of our builds. Put on one zero, their energies agreed within 0.13 meV per atom in nine of ten, but about one magnetic run in fifty ended in another state."}, "notes": ["The hull is built from a list of measured and predicted phases of these elements, in the same method. Most of those were relaxed by a learned potential and then loosely by DFT, which in a few left the potential's cell as it was.", "The formation energy leaves out zero-point energy, which matters with so much hydrogen, and in our tests those of compounds rich in N–H bonds lay 0.06 to 0.19 eV per atom below their measured enthalpies.", "The cohesive energy is relative to free atoms, and not to free molecules.", "An organic compound can lie far above the hull and still keep, since its bonds change only over high barriers.", "The groups are judged by their atoms' distances, and leave out bonds to metals.", "A label such as C1 counts that element's sites, in the structure's order.", "The formation energy is relative to graphite, H₂ molecules, O₂ molecules, N₂ molecules and solid Br₂.", "Our list of phases has no other structure of this formula, so none was compared.", "In a crystal of molecules, the gap in r²SCAN+rVV10 was typically 35 to 45% narrower than by G₀W₀ in our tests."], "values": {"formation_energy_eV_per_atom": -0.128, "energy_above_hull_meV_per_atom": 209, "cohesive_energy_eV_per_atom": 5.01, "band_gap_eV": 3.31, "gap_is_direct": false, "least_direct_gap_eV": 3.48, "density_g_per_cm3": 1.66, "volume_Å3_per_atom": 9.32, "magnetic_order": "none", "covalent_groups_of_non_metals_per_formula_unit": {"C18H17BrN2O2": 1}, "dimensions_of_bonding": 0, "is_polar": true, "nearest_neighbours_Å": {"H–O": 0.98, "H–N": 1.02, "C–H": 1.08, "C–O": 1.24, "C–N": 1.33, "C–C": 1.38, "C–Br": 1.91}, "neighbours": {"C1, C6, C7, C9, C11, C13, C15 and C18": "1 H at 1.08 to 1.09 Å and 2 C at 1.38 to 1.40 Å (C–C–C 117 to 121°)", "C2, C12 and C14": "3 C at 1.38 to 1.51 Å", "C3": "3 H at 1.09 Å and 1 N at 1.45 Å", "C4": "1 H at 1.08 Å, 1 N at 1.37 Å and 1 C at 1.38 Å (N–C–C 110°)", "C5": "2 H at 1.09 Å (107° apart), 1 N at 1.45 Å and 1 C at 1.51 Å (N–C–C 113°)", "C8": "1 N at 1.37 Å and 2 C at 1.39 and 1.42 Å", "C10": "1 O at 1.24 Å, 1 N at 1.33 Å (O–C–N 125°) and 1 C at 1.54 Å", "C16": "1 H at 1.10 Å, 1 O at 1.41 Å and 2 C at 1.50 and 1.54 Å", "C17": "2 C at 1.38 and 1.40 Å (124° apart) and 1 Br at 1.91 Å", "H1, H2, H4, H5, H6, H7, H8, H9, H10, H11, H12, H13, H14, H16 and H17": "1 C at 1.08 to 1.10 Å", "H3": "1 N at 1.02 Å, facing 1 O at 2.18 Å (N–H···O 133°)", "H15": "1 O at 0.98 Å, facing 1 O at 1.84 Å (O–H···O 161°)", "O1": "1 C at 1.24 Å", "O2": "1 H at 0.98 Å and 1 C at 1.41 Å", "N1": "3 C (2 at 1.37 and 1 at 1.45 Å)", "N2": "1 H at 1.02 Å and 2 C at 1.33 and 1.45 Å (C–N–C 124°)", "Br": "1 C at 1.91 Å"}, "lowest_mixture_of_other_formulas": [{"formula": "C", "share_of_atoms": 0.412}, {"formula": "CH4", "space_group": "I-43m", "share_of_atoms": 0.188, "formation_energy_eV_per_atom": -0.258, "structure_is_from": "the Materials Project"}, {"formula": "NH3·H2O", "space_group": "Pbca", "share_of_atoms": 0.175, "formation_energy_eV_per_atom": -0.675}, {"formula": "NH4Br", "space_group": "P-43m", "share_of_atoms": 0.15, "formation_energy_eV_per_atom": -0.6, "structure_is_from": "the Materials Project"}, {"formula": "H2O", "space_group": "R-3", "share_of_atoms": 0.075, "formation_energy_eV_per_atom": -1.067, "structure_is_from": "the Materials Project"}], "energy_above_that_mixture_meV_per_atom": 209}, "structure": {"cell": {"a": 4.398, "b": 9.325, "c": 18.249, "beta": 94.63}, "sites": [["C", "2a", 0.0085, 0, 0.05], ["C", "2a", 0.0185, 0.5613, 0.8814], ["C", "2a", 0.1349, 0.9256, 0.5748], ["C", "2a", 0.1155, 0.5115, 0.6984], ["C", "2a", 0.1635, 0.005, 0.1861], ["C", "2a", 0.1595, 0.553, 0.0121], ["C", "2a", 0.1439, 0.2068, 0.8193], ["C", "2a", 0.1619, 0.3121, 0.7659], ["C", "2a", 0.2158, 0.6771, 0.8754], ["C", "2a", 0.2455, 0.3849, 0.5289], ["C", "2a", 0.2985, 0.0794, 0.8102], ["C", "2a", 0.3056, 0.4233, 0.6625], ["C", "2a", 0.3587, 0.6671, 0.0056], ["C", "2a", 0.3365, 0.294, 0.7043], ["C", "2a", 0.3861, 0.7291, 0.937], ["C", "2a", 0.4414, 0.4575, 0.592], ["C", "2a", 0.4655, 0.0608, 0.7487], ["C", "2a", 0.4914, 0.1647, 0.6957], ["H", "2a", -0.0719, 0.4739, 0.3742], ["H", "2a", 0.0108, 0.2218, 0.8662], ["H", "2a", 0.0766, 0.5792, 0.4987], ["H", "2a", 0.0341, 0.6178, 0.6838], ["H", "2a", 0.1341, 0.505, 0.0654], ["H", "2a", 0.1654, 0.9117, 0.0446], ["H", "2a", 0.3687, -0.0425, 0.5669], ["H", "2a", 0.1246, 0.8095, 0.5791], ["H", "2a", 0.2991, 0.0902, 0.2137], ["H", "2a", 0.2376, 0.726, 0.8221], ["H", "2a", 0.3233, 0.9224, 0.1709], ["H", "2a", 0.286, -0.0066, 0.8497], ["H", "2a", 0.3311, 0.9086, 0.4077], ["H", "2a", 0.3788, 0.6464, 0.3514], ["H", "2a", 0.4248, 0.1388, 0.4539], ["H", "2a", 0.4942, 0.7071, 0.0535], ["H", "2a", 0.4566, 0.3173, 0.0682], ["O", "2a", 0.2536, 0.2525, 0.5218], ["O", "2a", 0.4526, 0.6081, 0.5855], ["N", "2a", 0.0275, 0.4447, 0.7604], ["N", "2a", 0.07, 0.4729, 0.4864], ["Br", "2a", 0.3475, 0.3789, 0.2639]], "relaxed_in": "r²SCAN+rVV10", "before_relaxation": {"source": "a measured one from the Crystallography Open Database", "space_group": "P2_1", "cell": {"a": 4.576, "b": 9.413, "c": 18.54, "beta": 95.05}, "sites": [["C", "2a", 0.0064, 0, 0.0557], ["C", "2a", 0.0304, 0.5609, 0.878], ["C", "2a", 0.1059, 0.9255, 0.5716], ["C", "2a", 0.1355, 0.5137, 0.6971], ["C", "2a", 0.1388, 0.0096, 0.19], ["C", "2a", 0.1496, 0.5489, 0.0071], ["C", "2a", 0.1534, 0.2117, 0.8158], ["C", "2a", 0.1757, 0.316, 0.7638], ["C", "2a", 0.2243, 0.6726, 0.8761], ["C", "2a", 0.2595, 0.3888, 0.5306], ["C", "2a", 0.3019, 0.0862, 0.8073], ["C", "2a", 0.3163, 0.4257, 0.6626], ["C", "2a", 0.3399, 0.6598, 0.0034], ["C", "2a", 0.3429, 0.2978, 0.7037], ["C", "2a", 0.3776, 0.7213, 0.9376], ["C", "2a", 0.4457, 0.4587, 0.593], ["C", "2a", 0.4654, 0.0667, 0.748], ["C", "2a", 0.4924, 0.1695, 0.6965], ["H", "2a", 0.0083, 0.3864, 0.3921], ["H", "2a", 0.0425, 0.2258, 0.8548], ["H", "2a", 0.072, 0.5658, 0.4998], ["H", "2a", 0.0795, 0.6045, 0.6817], ["H", "2a", 0.1246, 0.5063, 0.0514], ["H", "2a", 0.1376, 0.9251, 0.053], ["H", "2a", 0.2213, 0.0033, 0.5919], ["H", "2a", 0.2333, 0.8535, 0.5554], ["H", "2a", 0.2482, 0.0884, 0.2126], ["H", "2a", 0.2512, 0.7156, 0.832], ["H", "2a", 0.279, 0.9384, 0.1775], ["H", "2a", 0.2932, 0.0142, 0.8414], ["H", "2a", 0.3551, 0.9198, 0.4049], ["H", "2a", 0.3938, 0.6544, 0.342], ["H", "2a", 0.412, 0.1258, 0.4472], ["H", "2a", 0.4437, 0.6936, 0.0453], ["H", "2a", 0.4919, 0.2965, 0.065], ["O", "2a", 0.2673, 0.2586, 0.5222], ["O", "2a", 0.46, 0.6085, 0.5866], ["N", "2a", 0.0491, 0.4485, 0.7579], ["N", "2a", 0.0881, 0.4755, 0.489], ["Br", "2a", 0.3531, 0.3879, 0.2629]]}}, "measured": ["The calculation began from the structure of COD 2214359 (Acta Crystallographica E, 2007, doi:10.1107/S1600536807025767)."], "notes_on_the_results": {"notes": ["DFT reaches this structure both by itself and after a learned potential has taken the relaxation's first steps. No distortion of lower symmetry was looked for, except any that an order of spins or orbitals brings, so the crystal may be unstable against one.", "Its volume ends 6% smaller than in the measured structure from which it began. The calculation leaves out thermal and zero-point expansion.", "The strongest bonds, judged by their lengths, form separate C₁₈H₁₇O₂N₂Br groups, and the shortest contact between those is H–O at 1.84 Å. Between atoms other than H it is O–O at 2.78 Å.", "No moments survive from a start with parallel spins.", "The band gap is indirect, from the zone-boundary point k = (0.5, 0, −0.5) to the zone-boundary point k = (0, 0, 0.5). The least direct gap lies at the zone-boundary point k = (0, 0, 0.5). Here k is in the reciprocal axes of the conventional cell."]}, "run_times": {"relaxation_and_ground_state": ["The learned potential PET-MAD, first guess at the structure, which DFT may not use (80 atoms): 84 s on 4 vCPUs (AMD EPYC).", "r²SCAN+rVV10 single point, 2 runs (80 atoms, 12 k-points, spin-polarised): 17 s each on 16 vCPUs (AMD EPYC).", "r²SCAN+rVV10 relaxation, 5 runs (80 atoms): from 16 s (16 k-points, 2 steps) to 92 s (48 k-points, 2 steps) on 16 vCPUs, summing to 4.5 min.", "r²SCAN+rVV10 single point with band energies, 2 runs (80 atoms, 16 k-points): 25 s (bands at 28 k-points) and 79 s (bands at 38 k-points) on 16 vCPUs.", "Together these used 1.9 vCPU-hours."]}}